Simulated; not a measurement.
{"material": "amorphous SiO₂/largely crystalline HfO₂ with an oxide layer of La, at 10.9×10¹⁴ cations/cm²", "family": "thinner and thicker dipole layers between amorphous silica and largely crystalline hafnia", "design": {"dopant": "La", "codopant": null, "share": 50, "cations": 12}, "added_cations_1e14_per_cm2": {"La": 10.88}, "method": "Learned potentials made this structure. NEP89 quenched the two films, and PET-MAD relaxed them, and then, with every mass set to 25 u, melted the middle of the stack at 5000 K, held it at 3200 K for 4.5 ps, cooled it to 1400 K in 9 ps and then to 100 K, and relaxed it. r²SCAN at 500 eV (PAW, Γ point, dipole correction) then relaxed it for up to 12 steps, towards 0.12 eV/Å. Atoms tagged 0 stayed where the potentials put them, and those tagged 2 moved as one body. The undoped stacks' and crystalline oxides' values were calculated beforehand in the DFT code, with the same PAW files. A threshold shift is the vacuum step of a blank, which is the same stack with a layer of HfO₂, less this stack's. The blank's layer has as many cations as this one. What HSE06 adds to the blank is taken from a blank with eight. No cell was tested for whether bonds still join the silica to the hafnia.", "check_against_measurements": "At this dose the method failed its check. With La, Al and Y, mean shifts from the blank were 0.37 V off, where predicting no shift gives 0.29, though the three came out in the measured order. From the stack with no layer, which wasn't the check's zero, they were 0.20 V off. The measured values were interpolated or scaled from other doses, and the other elements and quantities are unchecked at this one. Measured with La alone, in other stacks: −55 mV for each 10¹⁴/cm² (Suarez-Segovia et al., IEEE Electron Device Letters), and −0.35 V from a cap of unknown dose (Sato et al., VLSI Symposium 2008).", "limits": "There is no silicon channel, gate metal or fixed charge, and the layer was put at the interface by hand. The potentials have no explicit long-range electrostatics. PET-MAD's energies favour large dipoles more than r²SCAN's do, so it probably exaggerates differences between layers. The slab's free faces can set its gap. The melt's height is fixed by an assumed volume for each oxide, which the added thickness mostly repeats.", "note": "This is one small glass. Its step scatters from glass to glass by 0.6 to 1.2 V, depending on the layer, so only the mean of many is a prediction. A state's shares are as the DFT code divides it among the atoms, and another division would give other shares.", "zero_of_the_shifts": "The blank only adds HfO₂ to HfO₂, which should shift nothing, yet its vacuum step lies 0.41 ± 0.05 V from that of the stack with no layer, for an unknown cause. So the zero of these shifts is unsure by about that much, and those from the blank were mostly more negative than the measured ones.", "threshold_shift_of_all_cells_V": {"mean": -0.911, "standard_error": 0.063, "cells": 128, "mean_from_the_stack_with_no_layer": -0.501}, "r2SCAN": {"vacuum_step_hafnia_less_silica_eV": -1.238, "slab_gap_eV": 4.115, "highest_filled_state_shares": {"O": 0.95, "Si": 0.03, "Hf": 0.0, "La": 0.02}, "lowest_empty_state_shares": {"O": 0.55, "Si": 0.02, "Hf": 0.03, "La": 0.4}, "threshold_shift_V": -0.653, "largest_force_left_eV_per_angstrom": 1.165, "dopants": {"La": {"effective_coordination_number": 5.42, "oxygen_bond_angstrom": 2.439, "share_of_its_oxygens_on_Si": 0.45, "share_of_its_oxygens_on_Hf": 0.42}}, "Si_O_Si_bridges": 41, "oxygens_on_one_Si": 14, "O_O_bonds": 0}, "structure_from_the_learned_potentials": {"cell_angstrom": [10.5, 10.5, 31.0], "elements": "O Si O O O O O O Si Si O O O Si O O O Si O O Si O O O Si Si O Si Si Si Si O O O O O O Si Si O Si O Si O O O O O Si Si O O O Si O O O Si O O Si O Si O O Si Si O O O O O Hf O O O Hf O O O O O O O O O Hf O Hf O O O O O O O Hf O O O O O Hf O Hf O O O Hf O Hf Hf Hf O O O Hf O Hf Hf O O O Hf Hf O Hf O Hf O O Hf O O O Hf O Hf Hf Hf O Hf O O O O O O O O La O O O O La O La O O O La O O La La O La O La La La La La", "tags": "110000110001111101010001101100011000100010010101110001001001010101101000212111222211222212122122111221111212222212121111211221222122111112122111111111111111111111111111111111", "positions_angstrom": [[0.958, 1.664, 12.876], [0.642, 1.4, 9.353], [7.84, 9.416, 5.718], [8.157, 5.403, 7.507], [1.144, 0.239, 5.965], [3.814, 4.537, 5.705], [6.94, 0.73, 9.699], [6.654, 9.568, 15.783], [5.002, 1.686, 6.24], [2.759, 5.348, 6.668], [5.724, 2.92, 5.495], [5.168, 7.568, 11.875], [4.933, 9.812, 10.519], [4.602, 9.14, 11.986], [8.459, 0.425, 14.443], [5.188, 9.785, 13.31], [7.448, 3.324, 9.016], [8.778, 5.269, 11.413], [1.737, 1.59, 8.087], [1.602, 6.902, 10.696], [8.158, 5.497, 5.88], [0.932, 2.723, 5.767], [3.029, 6.828, 6.086], [9.168, 5.06, 9.869], [0.324, 7.594, 11.298], [9.995, 9.21, 8.77], [2.474, 6.691, 13.667], [2.114, 1.948, 11.772], [6.322, 9.556, 6.284], [4.019, 7.942, 6.702], [8.679, 4.283, 8.558], [5.343, 5.867, 10.041], [9.974, 8.562, 10.277], [1.177, 5.092, 6.567], [6.14, 9.698, 7.902], [0.122, 8.522, 5.722], [6.423, 2.005, 12.646], [4.744, 5.787, 8.564], [5.435, 4.437, 5.949], [9.903, 0.354, 8.82], [6.279, 7.03, 10.842], [5.652, 0.36, 5.624], [0.051, 3.935, 6.345], [4.847, 4.007, 12.643], [9.838, 3.474, 7.739], [3.694, 1.61, 12.262], [8.956, 8.503, 7.758], [1.74, 0.939, 10.499], [2.161, 8.283, 13.383], [6.282, 2.171, 9.16], [4.578, 7.365, 8.139], [5.369, 8.294, 5.87], [9.338, 4.465, 5.391], [7.991, 9.39, 14.763], [8.583, 6.984, 5.48], [2.973, 9.179, 6.612], [10.186, 2.388, 10.208], [1.333, 9.26, 6.569], [5.412, 1.902, 7.786], [8.68, 4.029, 12.429], [9.041, 8.372, 6.136], [9.109, 8.683, 15.805], [1.845, 1.586, 6.467], [0.613, 8.361, 12.766], [5.596, 4.886, 7.511], [5.048, 2.52, 11.948], [6.222, 9.747, 9.517], [3.397, 1.702, 6.058], [3.012, 8.924, 12.152], [3.217, 5.222, 8.251], [0.969, 8.95, 8.125], [6.674, 5.241, 5.25], [6.513, 7.906, 25.323], [6.951, 8.009, 20.025], [10.47, 6.167, 25.697], [1.306, 5.897, 21.352], [8.022, 6.187, 20.329], [1.418, 2.729, 22.053], [2.411, 9.664, 25.744], [5.216, 9.655, 25.693], [2.73, 4.408, 23.92], [0.01, 4.419, 23.733], [4.242, 9.669, 22.016], [9.286, 2.639, 22.007], [2.412, 6.158, 25.738], [7.986, 0.909, 23.932], [6.512, 0.906, 25.32], [7.658, 9.66, 25.75], [0.149, 4.264, 21.503], [0.017, 0.91, 23.736], [4.355, 1.179, 20.041], [10.462, 2.671, 25.687], [2.736, 0.908, 23.929], [9.514, 7.855, 20.103], [5.267, 7.9, 23.735], [7.988, 7.913, 23.939], [0.802, 1.541, 18.46], [4.101, 2.716, 22.092], [9.172, 4.455, 20.043], [5.259, 4.405, 23.727], [2.406, 2.662, 25.739], [2.183, 3.523, 11.389], [5.546, 0.887, 21.626], [1.892, 8.284, 20.753], [2.827, 2.577, 20.434], [0.018, 7.924, 23.744], [0.957, 3.366, 19.71], [7.982, 4.414, 23.927], [3.85, 6.157, 24.21], [7.653, 2.66, 25.738], [9.1, 6.163, 24.223], [1.262, 4.412, 25.317], [2.902, 6.451, 20.196], [5.265, 0.902, 23.732], [1.686, 0.765, 20.414], [5.215, 6.151, 25.689], [5.521, 8.001, 21.624], [0.327, 6.369, 16.314], [0.249, 7.732, 21.66], [8.176, 9.708, 20.315], [5.211, 2.658, 25.686], [8.192, 9.58, 18.284], [4.948, 5.763, 16.902], [1.268, 7.913, 25.327], [1.263, 0.912, 25.321], [4.449, 7.734, 19.868], [3.852, 9.659, 24.215], [7.658, 6.156, 25.748], [9.096, 2.664, 24.213], [4.066, 6.224, 22.049], [10.468, 9.671, 25.708], [3.846, 2.659, 24.209], [6.603, 6.186, 21.82], [3.816, 4.452, 20.033], [6.795, 9.667, 21.874], [7.91, 2.744, 20.227], [6.562, 4.541, 19.909], [6.508, 4.407, 25.315], [0.171, 1.101, 21.656], [9.104, 9.663, 24.227], [2.737, 7.911, 23.932], [5.343, 4.498, 21.595], [2.142, 6.896, 18.413], [9.356, 6.124, 22.054], [8.188, 6.365, 18.239], [7.367, 6.094, 11.538], [6.572, 2.764, 21.74], [4.244, 8.912, 17.072], [9.703, 9.704, 21.935], [2.721, 2.108, 18.27], [9.33, 1.686, 12.198], [2.508, 8.996, 14.794], [5.908, 2.31, 15.993], [7.58, 2.929, 18.199], [8.32, 4.885, 15.404], [10.253, 8.201, 17.777], [5.249, 2.669, 10.312], [6.344, 7.842, 17.624], [6.884, 8.288, 9.988], [7.007, 0.882, 20.067], [9.566, 1.122, 19.887], [4.487, 10.487, 15.254], [7.9, 8.253, 13.644], [1.093, 10.098, 18.01], [5.289, 3.722, 17.895], [9.49, 4.559, 17.386], [10.071, 2.235, 17.088], [8.001, 1.037, 16.871], [9.864, 6.378, 11.935], [9.47, 6.727, 14.41], [6.668, 3.731, 14.208], [3.163, 9.728, 19.26], [2.925, 6.972, 16.26], [3.115, 5.473, 11.668]]}, "structure_after_r2SCAN": {"cell_angstrom": [10.5, 10.5, 31.0], "elements": "O Si O O O O O O Si Si O O O Si O O O Si O O Si O O O Si Si O Si Si Si Si O O O O O O Si Si O Si O Si O O O O O Si Si O O O Si O O O Si O O Si O Si O O Si Si O O O O O Hf O O O Hf O O O O O O O O O Hf O Hf O O O O O O O Hf O O O O O Hf O Hf O O O Hf O Hf Hf Hf O O O Hf O Hf Hf O O O Hf Hf O Hf O Hf O O Hf O O O Hf O Hf Hf Hf O Hf O O O O O O O O La O O O O La O La O O O La O O La La O La O La La La La La", "tags": "110000110001111101010001101100011000100010010101110001001001010101101000212111222211222212122122111221111212222212121111211221222122111112122111111111111111111111111111111111", "positions_angstrom": [[0.854, 1.852, 12.834], [0.616, 1.44, 9.325], [7.84, 9.416, 5.718], [8.157, 5.403, 7.507], [1.144, 0.239, 5.965], [3.814, 4.537, 5.705], [6.991, 0.76, 9.678], [6.495, 10.829, 15.418], [5.002, 1.686, 6.24], [2.759, 5.348, 6.668], [5.724, 2.92, 5.495], [5.061, 7.615, 11.748], [4.922, 9.886, 10.371], [4.531, 9.206, 11.796], [8.313, 1.964, 14.496], [5.1, 9.786, 13.143], [7.448, 3.324, 9.016], [8.755, 5.399, 11.401], [1.737, 1.59, 8.087], [1.519, 6.912, 10.585], [8.158, 5.497, 5.88], [0.932, 2.723, 5.767], [3.029, 6.828, 6.086], [9.09, 5.18, 9.847], [0.274, 7.628, 11.193], [9.995, 9.21, 8.77], [2.496, 7.214, 13.641], [1.983, 2.122, 11.723], [6.322, 9.556, 6.284], [4.019, 7.942, 6.702], [8.679, 4.283, 8.558], [5.411, 5.85, 10.008], [9.851, 8.539, 10.226], [1.177, 5.092, 6.567], [6.14, 9.698, 7.902], [0.122, 8.522, 5.722], [6.068, 2.098, 12.89], [4.744, 5.787, 8.564], [5.435, 4.437, 5.949], [9.903, 0.354, 8.82], [6.238, 7.066, 10.79], [5.652, 0.36, 5.624], [0.051, 3.935, 6.345], [4.813, 4.255, 12.437], [9.838, 3.474, 7.739], [3.551, 1.816, 12.308], [8.956, 8.503, 7.758], [1.697, 1.031, 10.504], [2.09, 8.716, 13.124], [6.282, 2.178, 9.157], [4.578, 7.365, 8.139], [5.369, 8.294, 5.87], [9.338, 4.465, 5.391], [7.889, 10.874, 14.551], [8.583, 6.984, 5.48], [2.973, 9.179, 6.612], [10.178, 2.492, 10.097], [1.333, 9.26, 6.569], [5.412, 1.902, 7.786], [8.606, 4.089, 12.289], [9.041, 8.372, 6.136], [8.871, 9.96, 15.517], [1.845, 1.586, 6.467], [0.546, 8.628, 12.51], [5.596, 4.886, 7.511], [4.924, 2.692, 11.937], [6.274, 9.785, 9.49], [3.397, 1.702, 6.058], [2.927, 9.121, 11.795], [3.217, 5.222, 8.251], [0.969, 8.95, 8.125], [6.674, 5.241, 5.25], [6.379, 9.418, 24.958], [6.795, 9.468, 19.727], [10.336, 7.68, 25.332], [1.16, 7.391, 21.028], [7.866, 7.656, 20.011], [1.276, 4.22, 21.719], [2.277, 11.176, 25.379], [5.082, 11.167, 25.328], [2.596, 5.921, 23.555], [-0.124, 5.932, 23.368], [4.091, 11.181, 21.63], [9.143, 4.136, 21.652], [2.278, 7.67, 25.373], [7.852, 2.422, 23.567], [6.378, 2.419, 24.955], [7.524, 11.172, 25.384], [0.008, 5.756, 21.149], [-0.117, 2.423, 23.371], [4.236, 2.708, 19.63], [10.328, 4.183, 25.322], [2.602, 2.421, 23.564], [9.371, 9.33, 19.777], [5.133, 9.413, 23.37], [7.854, 9.426, 23.574], [0.651, 3.0, 18.1], [3.954, 4.188, 21.731], [9.018, 5.939, 19.711], [5.125, 5.918, 23.362], [2.272, 4.175, 25.374], [2.126, 3.673, 11.29], [5.392, 2.372, 21.247], [1.762, 9.771, 20.397], [2.664, 4.059, 20.093], [-0.116, 9.437, 23.379], [0.766, 4.815, 19.396], [7.848, 5.927, 23.562], [3.716, 7.67, 23.845], [7.519, 4.172, 25.373], [8.966, 7.676, 23.858], [1.128, 5.924, 24.951], [2.738, 7.922, 19.86], [5.131, 2.414, 23.367], [1.554, 2.243, 20.059], [5.081, 7.663, 25.324], [5.349, 9.482, 21.262], [-0.012, 7.667, 15.9], [0.123, 9.222, 21.307], [8.041, 11.148, 20.016], [5.077, 4.171, 25.32], [8.063, 10.946, 18.007], [4.758, 7.103, 16.788], [1.134, 9.426, 24.962], [1.129, 2.425, 24.956], [4.292, 9.201, 19.473], [3.718, 11.171, 23.85], [7.524, 7.669, 25.382], [8.962, 4.176, 23.848], [3.916, 7.747, 21.688], [10.334, 11.184, 25.342], [3.712, 4.172, 23.844], [6.445, 7.675, 21.504], [3.631, 5.939, 19.721], [6.642, 11.156, 21.536], [7.76, 4.244, 19.926], [6.417, 6.021, 19.615], [6.374, 5.92, 24.95], [0.032, 2.603, 21.284], [8.97, 11.176, 23.862], [2.603, 9.424, 23.566], [5.184, 5.988, 21.244], [1.83, 8.252, 18.122], [9.211, 7.624, 21.704], [8.042, 7.831, 17.917], [7.347, 6.26, 11.639], [6.418, 4.235, 21.416], [4.024, 10.195, 16.668], [9.562, 11.206, 21.588], [2.552, 3.667, 17.921], [9.23, 1.73, 12.088], [2.283, 9.744, 14.351], [5.717, 3.476, 15.864], [7.396, 4.428, 17.912], [8.054, 6.051, 14.98], [10.098, 9.558, 17.45], [5.259, 2.652, 10.326], [6.104, 9.169, 17.351], [6.896, 8.323, 9.988], [6.886, 2.349, 19.699], [9.421, 2.603, 19.52], [4.32, 11.396, 14.544], [8.117, 10.173, 13.12], [0.941, 11.552, 17.663], [5.021, 4.957, 17.582], [9.221, 5.919, 17.031], [9.867, 3.645, 16.778], [7.758, 2.416, 16.853], [9.809, 6.516, 11.988], [9.046, 7.994, 14.136], [6.771, 4.225, 13.954], [2.996, 11.195, 18.849], [2.758, 8.076, 16.043], [2.982, 5.639, 11.793]]}, "run_times": ["melt and quench of 2 cells with the learned potential PET-MAD, 64 runs (174 atoms): 2,395 to 6,739 s each on 4 vCPUs (AMD EPYC, Intel Xeon).", "r²SCAN relaxation, 128 runs (174 atoms): 139 to 1,175 s each on 16 vCPUs (AMD EPYC, Intel Xeon).", "HSE06 single point, 4 runs (174 atoms): 492 to 1,382 s each on 16 vCPUs (AMD EPYC, Intel Xeon)."]}